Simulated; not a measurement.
{"material": "amorphous SiO₂/largely crystalline HfO₂ with an oxide layer of 75% Rb and 25% Ti", "family": "dipole layers between amorphous silica and largely crystalline hafnia", "design": {"dopant": "Ti", "codopant": "Rb", "share": 75}, "added_cations_1e14_per_cm2": {"Rb": 5.44, "Ti": 1.81}, "method": "Learned potentials made this structure. NEP89 quenched the two films, and PET-MAD relaxed them, and then, with every mass set to 25 u, melted the middle of the stack at 5000 K, held it at 3200 K for 4.5 ps, cooled it to 1400 K in 9 ps and then to 100 K, and relaxed it. r²SCAN at 500 eV (PAW, Γ point, dipole correction) then relaxed it for up to 12 steps, towards 0.12 eV/Å. Atoms tagged 0 stayed where the potentials put them, and those tagged 2 moved as one body. The undoped stacks' and crystalline oxides' values were calculated beforehand in the DFT code, with the same PAW files. A threshold shift is the vacuum step of a blank, which is the same stack with a layer of HfO₂, less this stack's.", "check_against_measurements": "This method missed its check: for six elements, differences between mean shifts were 0.32 V off, where 0.25 was allowed and predicting no change gives 0.44. That supports a large change's direction, and not its size. The other quantities are unchecked. No measured shift was compared for Rb. Measured with Ti alone, in other stacks: about +0.25 V for 1 nm of its oxide (Maeng et al., Applied Physics Letters 96, 082905, 2010).", "limits": "There is no silicon channel, gate metal or fixed charge, and the layer was put at the interface by hand. The potentials have no explicit long-range electrostatics. PET-MAD's energies favour large dipoles more than r²SCAN's do, so it probably exaggerates differences between layers. The slab's free faces can set its gap. The melt's height is fixed by an assumed volume for each oxide, which the added thickness mostly repeats.", "note": "This is one small glass. Its step scatters from glass to glass by 0.6 to 1.2 V, depending on the layer, so only the mean of many is a prediction. A state's shares are as the DFT code divides it among the atoms, and another division would give other shares.", "zero_of_the_shifts": "The blank only adds HfO₂ to HfO₂, which should shift nothing, yet its vacuum step lies 0.26 ± 0.05 V from that of the stack with no layer, for an unknown cause. So the zero of these shifts is unsure by about that much, and those from the blank were mostly more negative than the measured ones.", "threshold_shift_of_all_cells_V": {"mean": -1.564, "standard_error": 0.106, "cells": 126, "mean_from_the_stack_with_no_layer": -1.302}, "r2SCAN": {"vacuum_step_hafnia_less_silica_eV": 0.784, "slab_gap_eV": 2.9, "highest_filled_state_shares": {"O": 0.95, "Si": 0.0, "Hf": 0.05, "Rb": 0.0, "Ti": 0.0}, "lowest_empty_state_shares": {"O": 0.64, "Si": 0.23, "Hf": 0.01, "Rb": 0.11, "Ti": 0.0}, "threshold_shift_V": -1.76, "largest_force_left_eV_per_angstrom": 0.543, "dopants": {"Rb": {"effective_coordination_number": 4.23, "oxygen_bond_angstrom": 2.849, "share_of_its_oxygens_on_Si": 0.37, "share_of_its_oxygens_on_Hf": 0.53}, "Ti": {"effective_coordination_number": 3.73, "oxygen_bond_angstrom": 1.823, "share_of_its_oxygens_on_Si": 0.12, "share_of_its_oxygens_on_Hf": 0.62}}, "Si_O_Si_bridges": 48, "oxygens_on_one_Si": 1, "O_O_bonds": 0}, "structure_from_the_learned_potentials": {"cell_angstrom": [10.5, 10.5, 30.0], "elements": "O O O O O O Si O Si Si Si O O O O O Si Si Si O O O O O O Si Si Si O O O Si O O O O Si O O O O Si O O O O Si Si O O Si Si O O Si O O O O O Si Si Si Si O O O Si O O O Si O O Hf O O Hf O Hf O O O Hf O Hf O O O O Hf O Hf Hf Hf Hf O O O O O O Hf O O O Hf O Hf O O O O Hf O O Hf Hf O O O Hf O O Hf O Hf O O O Hf Hf O O O Hf Hf O O O O Hf O O O O Rb O O O Rb Rb Ti Rb Ti Rb O O Rb", "tags": "101110011011010001010010011000100001011110010000100011110011111001010101211122122221221112212111211211222111121122221212211221122111221221112221111111111111111", "positions_angstrom": [[7.888, 2.642, 10.112], [5.072, 6.774, 6.762], [5.632, 5.928, 10.214], [8.337, 4.339, 12.104], [1.287, 8.323, 12.172], [7.881, 7.636, 6.425], [1.552, 8.604, 6.767], [5.874, 8.463, 10.909], [4.039, 5.586, 10.089], [4.148, 9.952, 6.6], [8.145, 0.043, 11.99], [3.188, 6.643, 10.945], [2.979, 3.093, 6.669], [3.662, 2.235, 12.699], [3.766, 5.393, 8.492], [9.77, 1.144, 8.856], [4.413, 2.364, 6.901], [5.548, 8.887, 12.431], [8.202, 1.289, 9.26], [3.797, 4.097, 10.799], [1.189, 4.68, 8.251], [5.832, 3.13, 6.593], [1.825, 0.352, 12.446], [2.469, 7.542, 7.632], [9.342, 5.638, 5.704], [1.567, 6.763, 11.705], [3.424, 0.682, 12.176], [9.357, 4.074, 6.15], [6.7, 7.83, 8.616], [0.802, 9.751, 7.631], [1.002, 6.655, 10.129], [0.252, 5.694, 9.112], [4.373, 0.968, 6.052], [9.897, 6.681, 8.111], [2.63, 5.498, 6.169], [8.015, 6.75, 10.851], [3.447, 0.871, 9.054], [8.087, 1.616, 12.469], [0.675, 9.944, 10.243], [6.0, 3.095, 11.972], [10.386, 6.053, 12.221], [7.42, 2.819, 6.872], [1.883, 1.278, 8.87], [4.489, 4.813, 13.254], [0.444, 3.66, 6.062], [4.423, 2.023, 8.489], [1.805, 4.212, 6.794], [0.62, 0.262, 8.87], [7.02, 9.642, 12.797], [3.784, 10.035, 8.192], [9.432, 7.019, 6.571], [6.34, 7.835, 7.039], [4.439, 10.071, 12.778], [9.711, 4.826, 10.007], [6.594, 7.232, 10.126], [2.31, 6.241, 13.136], [8.34, 2.939, 5.464], [7.462, 1.465, 7.806], [4.931, 7.547, 13.107], [3.725, 0.66, 10.607], [4.487, 3.597, 12.184], [9.102, 5.59, 11.322], [3.891, 6.343, 13.64], [3.541, 6.37, 7.217], [8.438, 3.956, 7.548], [7.894, 0.076, 10.347], [2.795, 9.296, 5.894], [7.573, 2.957, 11.674], [5.598, 9.187, 6.474], [9.682, 10.059, 12.348], [0.24, 7.899, 6.028], [0.714, 9.759, 11.832], [7.788, 3.081, 22.517], [3.64, 6.602, 18.903], [2.33, 6.587, 20.398], [8.936, 4.769, 20.756], [7.787, 10.082, 22.518], [3.949, 1.328, 23.015], [0.9, 6.664, 18.785], [1.284, 6.577, 24.11], [7.831, 1.33, 24.475], [10.316, 6.579, 22.716], [10.315, 3.078, 22.718], [10.255, 1.203, 19.087], [2.578, 4.827, 24.486], [1.284, 3.077, 24.11], [1.154, 8.306, 20.755], [6.138, 10.232, 18.846], [0.91, 9.925, 18.805], [7.831, 4.829, 24.473], [6.538, 3.076, 24.104], [3.694, 8.365, 20.842], [9.201, 4.828, 23.002], [2.218, 3.101, 20.402], [7.495, 6.588, 20.336], [7.538, 10.11, 20.39], [0.138, 1.327, 24.53], [10.092, 4.608, 17.058], [6.056, 2.977, 18.857], [5.392, 1.326, 24.536], [10.262, 1.418, 17.033], [0.727, 3.101, 18.99], [1.284, 10.076, 24.11], [0.137, 4.828, 24.532], [2.538, 6.58, 22.529], [6.397, 1.346, 20.782], [7.52, 3.057, 20.363], [1.198, 1.261, 20.578], [4.922, 1.344, 19.37], [10.314, 10.077, 22.719], [8.902, 9.959, 18.882], [3.676, 1.327, 20.933], [5.062, 10.077, 22.723], [6.538, 6.576, 24.104], [2.579, 1.33, 24.487], [5.391, 8.326, 24.535], [4.935, 4.8, 19.107], [9.201, 1.328, 23.003], [1.174, 4.908, 20.598], [2.536, 3.082, 22.527], [7.789, 6.581, 22.517], [10.217, 4.953, 19.107], [4.96, 4.91, 17.102], [2.579, 8.329, 24.484], [3.951, 8.327, 23.013], [8.93, 8.338, 20.917], [10.202, 8.307, 19.354], [5.391, 4.827, 24.535], [7.83, 8.328, 24.472], [8.689, 2.894, 18.694], [4.943, 8.397, 19.108], [2.295, 10.045, 20.407], [0.137, 8.326, 24.532], [5.062, 3.077, 22.723], [8.9, 6.685, 18.903], [6.538, 10.076, 24.105], [9.202, 8.327, 23.002], [4.924, 8.391, 17.082], [3.63, 10.178, 18.892], [3.558, 3.016, 18.894], [5.063, 6.576, 22.721], [3.949, 4.827, 23.014], [2.536, 10.083, 22.528], [3.68, 4.818, 20.847], [8.228, 2.968, 15.534], [6.135, 6.622, 18.726], [0.881, 2.955, 11.263], [8.947, 1.327, 20.791], [6.437, 8.355, 20.558], [3.86, 6.53, 15.217], [7.497, 9.525, 16.425], [2.268, 4.717, 16.642], [5.354, 6.667, 16.532], [2.434, 9.348, 16.443], [9.29, 2.953, 16.884], [8.983, 5.674, 14.84], [6.784, 6.818, 15.632], [6.432, 4.831, 20.543], [5.676, 2.913, 15.625]]}, "structure_after_r2SCAN": {"cell_angstrom": [10.5, 10.5, 30.0], "elements": "O O O O O O Si O Si Si Si O O O O O Si Si Si O O O O O O Si Si Si O O O Si O O O O Si O O O O Si O O O O Si Si O O Si Si O O Si O O O O O Si Si Si Si O O O Si O O O Si O O Hf O O Hf O Hf O O O Hf O Hf O O O O Hf O Hf Hf Hf Hf O O O O O O Hf O O O Hf O Hf O O O O Hf O O Hf Hf O O O Hf O O Hf O Hf O O O Hf Hf O O O Hf Hf O O O O Hf O O O O Rb O O O Rb Rb Ti Rb Ti Rb O O Rb", "tags": "101110011011010001010010011000100001011110010000100011110011111001010101211122122221221112212111211211222111121122221212211221122111221221112221111111111111111", "positions_angstrom": [[7.81, 2.628, 10.106], [5.072, 6.774, 6.762], [5.641, 5.922, 10.199], [8.354, 4.314, 12.1], [1.31, 8.308, 12.167], [7.881, 7.636, 6.425], [1.552, 8.604, 6.767], [5.872, 8.455, 10.902], [4.057, 5.532, 10.091], [4.148, 9.952, 6.6], [8.158, 0.018, 11.976], [3.176, 6.56, 10.951], [2.979, 3.093, 6.669], [3.673, 2.202, 12.722], [3.766, 5.393, 8.492], [9.77, 1.144, 8.856], [4.413, 2.364, 6.901], [5.536, 8.869, 12.427], [8.202, 1.289, 9.26], [3.9, 4.04, 10.783], [1.189, 4.68, 8.251], [5.832, 3.13, 6.593], [1.818, 0.344, 12.413], [2.469, 7.542, 7.632], [9.342, 5.638, 5.704], [1.578, 6.743, 11.698], [3.417, 0.669, 12.151], [9.357, 4.074, 6.15], [6.7, 7.83, 8.616], [0.802, 9.751, 7.631], [0.987, 6.678, 10.127], [0.252, 5.694, 9.112], [4.373, 0.968, 6.052], [9.897, 6.681, 8.111], [2.63, 5.498, 6.169], [8.016, 6.738, 10.848], [3.447, 0.871, 9.054], [8.136, 1.598, 12.459], [0.662, 9.886, 10.214], [6.029, 3.061, 12.081], [10.385, 6.024, 12.226], [7.42, 2.819, 6.872], [1.883, 1.278, 8.87], [4.446, 4.761, 13.28], [0.444, 3.66, 6.062], [4.423, 2.023, 8.489], [1.805, 4.212, 6.794], [0.62, 0.262, 8.87], [7.017, 9.634, 12.784], [3.784, 10.035, 8.192], [9.432, 7.019, 6.571], [6.34, 7.835, 7.039], [4.431, 10.056, 12.772], [9.72, 4.819, 10.004], [6.6, 7.223, 10.128], [2.3, 6.226, 13.155], [8.34, 2.939, 5.464], [7.462, 1.465, 7.806], [4.909, 7.524, 13.087], [3.768, 0.635, 10.596], [4.501, 3.557, 12.203], [9.106, 5.571, 11.308], [3.896, 6.308, 13.664], [3.541, 6.37, 7.217], [8.438, 3.956, 7.548], [7.899, 0.067, 10.34], [2.795, 9.296, 5.894], [7.578, 2.937, 11.678], [5.598, 9.187, 6.474], [9.686, 10.013, 12.347], [0.24, 7.899, 6.028], [0.719, 9.738, 11.801], [8.135, 3.033, 22.364], [4.007, 6.555, 18.746], [2.685, 6.543, 20.248], [9.283, 4.745, 20.619], [8.134, 10.034, 22.364], [4.296, 1.279, 22.861], [1.259, 6.638, 18.658], [1.631, 6.528, 23.956], [8.178, 1.281, 24.321], [10.663, 6.53, 22.562], [10.662, 3.03, 22.564], [10.624, 1.152, 18.922], [2.926, 4.779, 24.332], [1.631, 3.028, 23.957], [1.501, 8.272, 20.614], [6.504, 10.182, 18.689], [1.26, 9.886, 18.649], [8.178, 4.78, 24.319], [6.886, 3.028, 23.951], [4.037, 8.306, 20.687], [9.548, 4.779, 22.848], [2.578, 3.044, 20.263], [7.852, 6.534, 20.176], [7.893, 10.061, 20.234], [0.485, 1.278, 24.377], [10.603, 4.599, 16.889], [6.43, 2.908, 18.683], [5.739, 1.278, 24.382], [10.579, 1.453, 16.861], [1.11, 3.041, 18.832], [1.632, 10.028, 23.957], [0.484, 4.78, 24.378], [2.885, 6.532, 22.375], [6.749, 1.298, 20.632], [7.875, 3.025, 20.208], [1.535, 1.206, 20.428], [5.281, 1.289, 19.231], [10.661, 10.028, 22.565], [9.255, 9.913, 18.714], [4.014, 1.28, 20.776], [5.409, 10.028, 22.569], [6.885, 6.527, 23.95], [2.926, 1.282, 24.333], [5.738, 8.277, 24.382], [5.282, 4.738, 18.958], [9.548, 1.279, 22.849], [1.522, 4.855, 20.453], [2.883, 3.033, 22.374], [8.136, 6.532, 22.364], [10.589, 4.899, 18.981], [5.257, 4.81, 16.95], [2.926, 8.281, 24.33], [4.298, 8.278, 22.859], [9.275, 8.288, 20.753], [10.556, 8.26, 19.219], [5.738, 4.778, 24.382], [8.178, 8.28, 24.318], [9.062, 3.05, 18.536], [5.286, 8.346, 18.97], [2.646, 10.001, 20.266], [0.484, 8.277, 24.379], [5.409, 3.028, 22.569], [9.257, 6.63, 18.731], [6.885, 10.027, 23.951], [9.549, 8.278, 22.848], [5.243, 8.356, 16.958], [3.994, 10.113, 18.765], [3.921, 2.954, 18.75], [5.41, 6.528, 22.567], [4.296, 4.778, 22.86], [2.883, 10.034, 22.374], [4.024, 4.765, 20.681], [8.829, 3.177, 15.212], [6.486, 6.554, 18.524], [0.383, 3.219, 13.285], [9.294, 1.305, 20.581], [6.793, 8.295, 20.385], [3.923, 6.498, 15.234], [7.764, 9.386, 16.314], [2.715, 4.156, 16.443], [5.587, 6.595, 16.443], [2.7, 8.942, 16.316], [9.678, 3.026, 16.744], [9.392, 6.064, 14.963], [6.919, 6.738, 15.404], [6.774, 4.782, 20.382], [6.272, 2.773, 15.626]]}, "run_times": ["melt and quench of 2 cells with the learned potential PET-MAD, 64 runs (159 atoms): 2,963 to 5,869 s each on 4 vCPUs (AMD EPYC, Intel Xeon).", "r²SCAN relaxation, 126 runs (159 atoms): 98 to 1,283 s each on 16 vCPUs (AMD EPYC, Intel Xeon).", "HSE06 single point, 4 runs (159 atoms): 597 to 708 s each on 16 vCPUs (AMD EPYC)."]}